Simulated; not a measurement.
{"material": "amorphous Hf₀.₇Sr₀.₃O₁.₇ on SiGe", "family": "amorphous insulators on silicon, germanium and other cubic channels", "design": {"channel": "SiGe", "host": "Hf", "guest": "Sr", "share": 0.3, "nitrogen": 0}, "what": "one cell of amorphous Hf₀.₇Sr₀.₃O₁.₇", "formula": "Hf26Sr11O63", "method": "Quenched from the melt with the learned potential PET-MAD, which also gave the vibrations, and relaxed with its cell in r²SCAN (our DFT code). The gap with vibrations is from one snapshot, so its difference from the gap at rest is noisy. A gap is at Γ. It passes over one filled level for every 20 anions, and up to as many empty ones that are spread over fewer than ten atoms. The optical permittivity is from r²SCAN in VASP.", "check_against_measurements": {"summary": "This method failed its check, against internal photoemission from one group on 12 channels and photoemission from seven groups on silicon. Between channels, a change in the insulator's conduction edge over the channel's valence edge was 0.68 eV off (root mean square), where 0.5 was allowed and predicting no change gives 0.70. A change of insulator was 0.69 eV off for electrons, against 0.64, and 0.87 for holes, against 0.92. Without silica, both were about twice as far off as predicting no change. Against internal photoemission, the conduction edges of insulators other than silica lay 0.5 eV too low on silicon, on average, and 0.5 eV too high on germanium. Barriers for holes were 0.7 eV too high on average, and Al₂O₃'s and HfO₂'s on silicon 0.9 to 2.3 eV too high. Nine of the alloy channels weren't compared, SiGe among them. The channel's gap, which the barrier for electrons subtracts, is unchecked, as are the density, the permittivity and the bonds.", "properties": {}}, "caveats": ["By our own rule, a cell is partly crystallised if its cations' strongest Bragg peak is over half a perfect crystal's. Glassy ones have 0.15 to 0.4 of it, and some lie between.", "The hybrid's gaps of these glasses can miss those of real films by about 2 eV either way. Silica's is 9.9 eV against a measured 8.9 (Afanas'ev and Stesmans, 2000)."], "quench_ps": 14.4, "partly_crystallised": false, "density_g_cm3": 7.262, "optical_permittivity_zz": 3.549, "gap_ev": {"r2scan": 4.365, "hse06": 5.361, "dielectric_dependent_pbe0": 6.398, "dielectric_dependent_pbe0_with_vibrations": 6.332}, "cations": {"Hf": {"anions_around": 5.962, "median_bond_angstrom": 2.086}, "Sr": {"anions_around": 6.545, "median_bond_angstrom": 2.583}}, "largest_force_left_ev_angstrom": 0.038, "structure_from_learned_potential": {"lattice_angstrom": [[11.481, 0.0, 0.0], [0.0, 11.481, 0.0], [0.0, 0.0, 11.481]], "sites_fractional": [["Hf", 0.4072, 0.5718, 0.2332], ["O", 0.0963, 0.4129, 0.0703], ["O", 0.1208, 0.4543, 0.4072], ["Sr", 0.6035, 0.7819, 0.7189], ["Hf", 0.9212, 0.0341, 0.0715], ["Hf", 0.4184, 0.7476, 0.5005], ["Sr", 0.3118, 0.2524, 0.2821], ["Hf", 0.3129, 0.0485, 0.5371], ["O", 0.9414, 0.0723, 0.4728], ["O", 0.3552, 0.4213, 0.1343], ["O", 0.3646, 0.9113, 0.4459], ["Hf", 0.8029, 0.7464, 0.051], ["O", 0.7096, 0.953, 0.6829], ["O", 0.1871, 0.141, 0.4498], ["O", 0.5853, 0.7766, 0.5028], ["Sr", 0.992, 0.5495, 0.776], ["Hf", 0.2874, 0.0255, 0.0541], ["O", 0.2798, 0.0768, 0.7138], ["Hf", 0.4216, 0.3229, 0.0016], ["Sr", 0.5489, 0.9161, 0.308], ["O", 0.4599, 0.2545, 0.8408], ["O", 0.8028, 0.4003, 0.7729], ["O", 0.2352, 0.6991, 0.4765], ["O", 0.9768, 0.9703, 0.9002], ["Sr", 0.3565, 0.425, 0.7372], ["Hf", 0.2284, 0.5184, 0.0259], ["O", 0.4849, 0.0731, 0.6276], ["O", 0.9342, 0.9748, 0.6802], ["Hf", 0.1003, 0.2718, 0.9552], ["Hf", 0.186, 0.7497, 0.6444], ["Hf", 0.1048, 0.0268, 0.7539], ["O", 0.4181, 0.1503, 0.4293], ["Sr", 0.7529, 0.6832, 0.4175], ["O", 0.1953, 0.5753, 0.6705], ["Hf", 0.0581, 0.0785, 0.3274], ["Hf", 0.7965, 0.9898, 0.8297], ["O", 0.1729, 0.1087, 0.9246], ["Hf", 0.567, 0.1853, 0.5118], ["O", 0.79, 0.376, 0.1839], ["O", 0.8284, 0.8659, 0.4766], ["Hf", 0.9959, 0.89, 0.5216], ["O", 0.5297, 0.6043, 0.1191], ["O", 0.7657, 0.0505, 0.0159], ["O", 0.4193, 0.7204, 0.3215], ["O", 0.4392, 0.9435, 0.1258], ["Sr", 0.9904, 0.4488, 0.2405], ["Hf", 0.2484, 0.5193, 0.4993], ["O", 0.1583, 0.9369, 0.5948], ["O", 0.944, 0.8509, 0.0928], ["O", 0.8149, 0.6305, 0.2087], ["O", 0.5982, 0.307, 0.3878], ["O", 0.0723, 0.9059, 0.3664], ["Hf", 0.4452, 0.089, 0.7961], ["O", 0.3739, 0.456, 0.368], ["O", 0.2604, 0.3583, 0.9258], ["Hf", 0.5376, 0.4568, 0.452], ["Hf", 0.5719, 0.9096, 0.0026], ["O", 0.526, 0.7578, 0.9252], ["O", 0.6637, 0.0638, 0.4252], ["O", 0.2435, 0.3582, 0.5735], ["O", 0.7356, 0.8401, 0.9112], ["O", 0.0114, 0.3414, 0.8308], ["O", 0.7239, 0.5894, 0.0031], ["O", 0.5974, 0.0235, 0.8661], ["O", 0.382, 0.5458, 0.9248], ["O", 0.6001, 0.5432, 0.3164], ["Hf", 0.0938, 0.2939, 0.5054], ["O", 0.5826, 0.4026, 0.0121], ["Hf", 0.9023, 0.2626, 0.7011], ["Hf", 0.6926, 0.5151, 0.1652], ["O", 0.6707, 0.8417, 0.133], ["Hf", 0.6637, 0.4355, 0.6844], ["O", 0.3824, 0.1806, 0.0841], ["Hf", 0.0547, 0.8052, 0.9533], ["O", 0.9543, 0.3701, 0.5724], ["O", 0.7528, 0.2059, 0.5869], ["O", 0.9678, 0.2005, 0.0412], ["Sr", 0.2322, 0.8191, 0.2668], ["O", 0.4267, 0.5662, 0.5505], ["O", 0.1887, 0.0693, 0.2015], ["Sr", 0.3238, 0.7683, 0.8925], ["O", 0.0175, 0.7341, 0.5964], ["O", 0.1487, 0.6434, 0.9361], ["O", 0.9087, 0.0683, 0.238], ["O", 0.8228, 0.1593, 0.816], ["O", 0.385, 0.971, 0.9106], ["O", 0.9238, 0.6959, 0.924], ["O", 0.6889, 0.5181, 0.5406], ["Hf", 0.5533, 0.5812, 0.9463], ["O", 0.2544, 0.6244, 0.1659], ["O", 0.0581, 0.1786, 0.6686], ["Hf", 0.7857, 0.0235, 0.5467], ["O", 0.1962, 0.8705, 0.0474], ["O", 0.3658, 0.781, 0.6706], ["O", 0.5835, 0.5554, 0.7727], ["Sr", 0.8035, 0.2274, 0.3423], ["O", 0.5342, 0.3437, 0.6084], ["O", 0.0235, 0.2585, 0.3415], ["Sr", 0.7732, 0.2819, 0.978], ["O", 0.142, 0.8427, 0.7987]]}, "structure_after_r2scan": {"lattice_angstrom": [[11.509, 0.083, 0.071], [0.083, 11.287, -0.179], [0.071, -0.179, 11.644]], "sites_fractional": [["Hf", 0.4125, 0.5739, 0.2321], ["O", 0.1061, 0.4115, 0.0825], ["O", 0.1266, 0.4503, 0.4065], ["Sr", 0.6168, 0.7663, 0.7137], ["Hf", 0.9225, 0.0384, 0.0707], ["Hf", 0.4193, 0.7529, 0.4998], ["Sr", 0.3085, 0.2585, 0.279], ["Hf", 0.3049, 0.0524, 0.5414], ["O", 0.9313, 0.0807, 0.4802], ["O", 0.3599, 0.421, 0.1339], ["O", 0.3607, 0.9161, 0.447], ["Hf", 0.8031, 0.7472, 0.0453], ["O", 0.7075, 0.9524, 0.6859], ["O", 0.1773, 0.1407, 0.4519], ["O", 0.5868, 0.774, 0.504], ["Sr", 0.9956, 0.5484, 0.7707], ["Hf", 0.2872, 0.0208, 0.0536], ["O", 0.2804, 0.0698, 0.7201], ["Hf", 0.4227, 0.3175, 0.9995], ["Sr", 0.5495, 0.9118, 0.2995], ["O", 0.4571, 0.2471, 0.8375], ["O", 0.8093, 0.4086, 0.7739], ["O", 0.2376, 0.6986, 0.4738], ["O", 0.9776, 0.9718, 0.9015], ["Sr", 0.3632, 0.4235, 0.7359], ["Hf", 0.233, 0.5194, 0.0305], ["O", 0.4795, 0.0756, 0.6228], ["O", 0.9318, 0.9783, 0.6855], ["Hf", 0.1044, 0.2727, 0.9626], ["Hf", 0.1843, 0.7534, 0.6384], ["Hf", 0.1058, 0.0248, 0.7608], ["O", 0.404, 0.1543, 0.4292], ["Sr", 0.7587, 0.6831, 0.4205], ["O", 0.2, 0.5797, 0.6698], ["Hf", 0.0533, 0.0795, 0.3281], ["Hf", 0.7954, 0.9918, 0.8312], ["O", 0.1737, 0.1053, 0.9289], ["Hf", 0.5503, 0.1884, 0.5047], ["O", 0.7902, 0.3801, 0.1861], ["O", 0.8241, 0.8713, 0.4831], ["Hf", 0.9912, 0.8972, 0.5254], ["O", 0.5323, 0.6019, 0.1154], ["O", 0.7708, 0.062, 0.0134], ["O", 0.4234, 0.7265, 0.3212], ["O", 0.435, 0.9384, 0.1244], ["Sr", 0.9894, 0.4471, 0.2447], ["Hf", 0.2549, 0.5184, 0.4983], ["O", 0.1549, 0.9399, 0.5967], ["O", 0.9428, 0.8515, 0.0891], ["O", 0.8133, 0.6401, 0.207], ["O", 0.5906, 0.3045, 0.3802], ["O", 0.0693, 0.9084, 0.3711], ["Hf", 0.4462, 0.08, 0.7922], ["O", 0.377, 0.4593, 0.3655], ["O", 0.2617, 0.3564, 0.9274], ["Hf", 0.5402, 0.4613, 0.4505], ["Hf", 0.5653, 0.9034, 0.9943], ["O", 0.5292, 0.7469, 0.9138], ["O", 0.6611, 0.066, 0.4296], ["O", 0.2451, 0.3579, 0.5719], ["O", 0.7364, 0.8392, 0.9079], ["O", 0.0092, 0.3424, 0.846], ["O", 0.7273, 0.5849, 0.0018], ["O", 0.5975, 0.0218, 0.8689], ["O", 0.386, 0.5406, 0.9278], ["O", 0.6017, 0.5482, 0.3164], ["Hf", 0.093, 0.3002, 0.5043], ["O", 0.5832, 0.3934, 0.01], ["Hf", 0.9133, 0.2649, 0.7132], ["Hf", 0.694, 0.5227, 0.1655], ["O", 0.6667, 0.8446, 0.1234], ["Hf", 0.6773, 0.4069, 0.669], ["O", 0.3792, 0.1785, 0.0838], ["Hf", 0.056, 0.8029, 0.953], ["O", 0.9623, 0.3777, 0.59], ["O", 0.7388, 0.2295, 0.5991], ["O", 0.9714, 0.2058, 0.0485], ["Sr", 0.235, 0.8252, 0.2681], ["O", 0.4276, 0.5711, 0.5486], ["O", 0.184, 0.0682, 0.2031], ["Sr", 0.3253, 0.7576, 0.8809], ["O", 0.0162, 0.737, 0.5906], ["O", 0.1502, 0.6396, 0.9397], ["O", 0.9069, 0.0661, 0.238], ["O", 0.8171, 0.1641, 0.8125], ["O", 0.3881, 0.9636, 0.9109], ["O", 0.9252, 0.6941, 0.9192], ["O", 0.6927, 0.511, 0.5391], ["Hf", 0.5595, 0.5672, 0.94], ["O", 0.2601, 0.6294, 0.168], ["O", 0.0657, 0.1775, 0.6808], ["Hf", 0.777, 0.0318, 0.5531], ["O", 0.1967, 0.867, 0.0447], ["O", 0.3632, 0.7891, 0.666], ["O", 0.584, 0.5221, 0.7716], ["Sr", 0.7939, 0.2253, 0.3351], ["O", 0.523, 0.347, 0.5974], ["O", 0.0112, 0.2611, 0.3483], ["Sr", 0.7807, 0.2933, 0.9776], ["O", 0.1411, 0.8379, 0.798]]}, "run_times": ["r²SCAN and HSE06 on the channel's crystal in our DFT code (8 atoms): 40 s on 16 vCPUs (AMD EPYC).", "melt, quench and vibrations of the glass with PET-MAD, 6 runs (100 atoms): 2,120 to 2,501 s each on 4 vCPUs (AMD EPYC).", "r²SCAN relaxation of the glass in our DFT code, 6 runs (100 atoms): 233 to 700 s each on 16 vCPUs (AMD EPYC, Intel Xeon).", "levels of the glass in our DFT code, once with HSE06 and twice with dielectric-dependent PBE0, 6 runs (100 atoms): 541 to 2,048 s each on 16 vCPUs (AMD EPYC, Intel Xeon).", "melt and quench of the insulator on the channel with PET-MAD, 10 runs (220 atoms): 508 to 1,295 s each on 16 vCPUs (AMD EPYC, Intel Xeon).", "r²SCAN relaxation of the stack in our DFT code, 10 runs (220 atoms): 274 to 540 s each on 16 vCPUs (AMD EPYC, Intel Xeon)."]}